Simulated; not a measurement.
{"material": "amorphous Hf₅₄Mg₃₄Si₁₂ oxide", "family": "amorphous high-κ oxides", "design": {"base": "Hf", "second": "Si", "second_percent": 12, "third": "Mg", "third_percent": 34, "fourth": null, "fourth_percent": 0, "nitrogen": 0}, "nominal_atomic_percent": {"Hf": 20.3, "Mg": 12.78, "O": 62.41, "Si": 4.51}, "method": "One cell of this glass, which learned potentials quenched from the melt and DFT then relaxed. One cell's values scatter about the glass's. Springs kept the hot anions from pairing. So fast a quench leaves more disorder than a real glass has, and the composition may really crystallise or unmix. VASP then calculated the cells in r²SCAN+rVV10 at one k-point, without spin. A cell counts as relaxed if no force is over 0.15 eV/Å. A learned potential proposes how the ions follow a strain or a field, and directions in which it slides are pinned. That can leave one cell's modulus a fifth too high. The moduli are Voigt's averages, an upper bound. Neighbours are counted within 1.32 times the cation's usual distance to its three nearest anions, and their means are over the cations. The mean bond length averages each kind of bond's median. The formation energy is from the elements' crystals and molecules, whose runs had their own cutoff and k-meshes, with no correction. The electrons' responses are plain r²SCAN's. The spectrum is of independent electrons on a finer mesh, with the empty bands raised by HSE06's shift. Tauc's line is fitted where α is 30,000 to 200,000 per cm, and no gap is given where it ends well below the cells' lowest transitions. The index is at 633 nm, from ε∞ in a finite field, with that spectrum's dispersion.", "check_against_measurements": {"summary": "Against measurements on dense films and bulk glasses of oxides and oxynitrides, this method's mean error, and its root-mean-square error in a change, were: density 1% low and 5% (45 cases); Young's modulus 18% low and 21% (29 cases); index 1% high and 3% (34 cases); dielectric constant κ 3% low and 37% (76 cases); Tauc gap 13% low and 23% (31 cases, and 1 with no value). Over amorphous materials of all sorts, they were 1% high and 2% for 50 bond lengths, and 1% high and 13% for 53 coordination numbers. No formation energy or thermal conductivity was compared.", "properties": {"density": {"bar": "met", "least_change_taken_as_resolved": "12%"}, "Young's modulus": {"bar": "missed, with an error in a change of 21% (23% among films), against a bar of 11% and 64% for predicting no change", "least_change_taken_as_resolved": "26%"}, "refractive index": {"bar": "missed, with an error in a change of 4.1% among films, against a bar of 3.5% and 19% for predicting no change", "least_change_taken_as_resolved": "7%"}, "dielectric constant κ": {"bar": "missed, with an error in a change of 37% (45% among films), against a bar of 15% and 90% for predicting no change", "least_change_taken_as_resolved": "57%"}, "Tauc gap": {"bar": "missed, with an error in a change of 23%, against a bar of 9% and 39% for predicting no change", "least_change_taken_as_resolved": "26%"}, "mean bond length": {"bar": "missed, with an error in a change of 2.7% among films, against a bar of 2% and 22% for predicting no change", "least_change_taken_as_resolved": "4%"}, "mean coordination number": {"bar": "missed, with an error in a change of 13% (15% among films), against a bar of 10% and 69% for predicting no change", "least_change_taken_as_resolved": "17%"}}}, "atoms_in_the_cell": {"Hf": 20, "Mg": 13, "O": 63, "Si": 5}, "density_g_per_cm3": 6.693, "youngs_modulus_gpa": 117.261, "mean_coordination": 5.474, "mean_bond_length_angstrom": 2.034, "formation_energy_ev_per_atom": -3.399, "static_dielectric_constant": 12.399, "refractive_index": 1.883, "tauc_gap_ev": 5.751, "bulk_modulus_gpa": 99.327, "shear_modulus_gpa": 44.988, "electronic_dielectric_constant": 3.459, "hse06_gap_between_levels_at_gamma_ev": 5.766, "failures": [], "structure_from_the_learned_potential": {"cubic_cell_side_angstrom": 10.789, "positions_angstrom": {"Hf": [[7.469, 6.955, 0.111], [2.886, 2.129, 9.367], [10.307, 7.665, 6.064], [2.865, 4.207, 5.46], [2.039, 9.224, 7.517], [5.69, 5.786, 6.179], [0.205, 3.267, 3.665], [3.125, 1.657, 2.597], [9.521, 8.648, 2.931], [8.559, 5.125, 3.699], [8.184, 3.457, 10.322], [0.261, 0.234, 4.625], [5.808, 2.526, 7.501], [7.984, 1.893, 4.402], [3.415, 7.951, 4.703], [6.351, 9.977, 2.309], [3.06, 0.989, 5.75], [5.252, 1.753, 0.498], [8.865, 10.157, 7.459], [6.045, 7.046, 3.134]], "Mg": [[3.641, 4.814, 0.782], [7.225, 8.966, 5.361], [1.466, 8.968, 1.986], [3.039, 5.461, 8.741], [0.962, 6.068, 2.546], [8.566, 3.689, 6.915], [10.428, 8.764, 9.827], [5.158, 9.979, 7.231], [5.939, 4.18, 2.371], [0.281, 1.344, 0.71], [0.466, 1.933, 7.046], [4.102, 7.766, 1.19], [8.213, 6.653, 8.214]], "O": [[7.609, 2.763, 8.566], [3.568, 9.637, 6.014], [3.189, 1.348, 0.475], [1.031, 5.236, 9.31], [6.484, 5.407, 4.263], [3.557, 3.941, 9.791], [4.312, 3.191, 1.852], [2.365, 0.215, 3.938], [6.581, 3.226, 0.657], [2.991, 9.305, 0.748], [9.096, 1.509, 0.346], [10.396, 3.553, 7.729], [10.712, 7.638, 1.784], [6.723, 0.279, 0.418], [1.606, 4.694, 4.019], [9.597, 6.866, 4.32], [1.342, 0.056, 6.492], [7.484, 8.488, 3.47], [3.613, 2.535, 4.459], [8.453, 8.124, 6.818], [6.39, 7.599, 9.203], [7.653, 6.128, 2.04], [9.37, 3.783, 5.011], [1.825, 5.012, 7.02], [6.13, 8.201, 1.169], [2.309, 7.58, 3.107], [1.078, 2.716, 10.21], [7.123, 0.193, 3.881], [4.727, 8.675, 3.161], [9.624, 0.907, 6.421], [7.523, 3.312, 3.151], [7.524, 5.278, 9.88], [3.782, 5.951, 5.046], [7.414, 5.34, 6.973], [1.624, 8.441, 9.416], [1.666, 4.96, 0.993], [7.014, 10.226, 6.858], [8.525, 9.767, 1.397], [1.623, 7.879, 6.003], [10.142, 4.738, 2.623], [4.726, 4.0, 6.647], [2.495, 2.297, 7.362], [8.799, 10.279, 9.503], [1.118, 2.238, 5.205], [9.798, 9.404, 5.002], [0.163, 10.044, 2.886], [4.903, 0.591, 2.222], [0.659, 10.238, 0.164], [4.143, 8.872, 8.467], [4.813, 5.929, 1.973], [10.163, 6.11, 7.393], [2.42, 0.013, 9.049], [9.019, 7.502, 9.928], [7.147, 2.552, 6.048], [1.204, 2.194, 2.248], [9.818, 1.504, 3.669], [5.639, 7.7, 5.341], [9.937, 4.245, 0.046], [3.964, 6.769, 10.213], [4.978, 1.718, 9.268], [4.492, 6.416, 7.763], [4.836, 1.029, 6.668], [10.669, 9.064, 7.702]], "Si": [[0.404, 4.941, 7.816], [2.091, 9.767, 10.291], [8.349, 0.08, 0.174], [0.73, 4.286, 10.651], [4.793, 7.47, 8.984]]}}, "structure_relaxed_by_dft": {"cubic_cell_side_angstrom": 10.769, "positions_angstrom": {"Hf": [[7.464, 6.94, 0.124], [2.873, 2.124, 9.334], [10.282, 7.653, 6.051], [2.857, 4.19, 5.456], [2.024, 9.21, 7.489], [5.665, 5.794, 6.178], [0.211, 3.263, 3.653], [3.13, 1.652, 2.583], [9.503, 8.628, 2.933], [8.544, 5.103, 3.705], [8.176, 3.439, 10.308], [0.279, 0.24, 4.589], [5.796, 2.552, 7.498], [7.987, 1.861, 4.43], [3.412, 7.944, 4.697], [6.327, 9.945, 2.303], [3.066, 0.992, 5.737], [5.242, 1.741, 0.487], [8.85, 10.145, 7.436], [6.035, 7.021, 3.138]], "Mg": [[3.652, 4.806, 0.766], [7.177, 8.988, 5.343], [1.458, 8.94, 1.962], [3.026, 5.472, 8.733], [0.968, 6.045, 2.536], [8.547, 3.683, 6.906], [10.421, 8.735, 9.784], [5.143, 10.002, 7.269], [5.941, 4.148, 2.372], [0.275, 1.329, 0.719], [0.456, 1.93, 7.016], [4.076, 7.742, 1.226], [8.178, 6.659, 8.205]], "O": [[7.603, 2.737, 8.558], [3.57, 9.624, 6.03], [3.182, 1.343, 0.462], [1.029, 5.231, 9.298], [6.491, 5.399, 4.286], [3.57, 3.933, 9.752], [4.306, 3.18, 1.835], [2.374, 0.203, 3.928], [6.586, 3.195, 0.671], [2.992, 9.285, 0.738], [9.079, 1.5, 0.344], [10.373, 3.541, 7.724], [10.69, 7.607, 1.788], [6.704, 0.262, 0.404], [1.602, 4.7, 4.014], [9.586, 6.844, 4.319], [1.333, 0.068, 6.473], [7.477, 8.458, 3.466], [3.615, 2.536, 4.443], [8.425, 8.128, 6.796], [6.382, 7.581, 9.199], [7.637, 6.095, 2.046], [9.37, 3.77, 5.015], [1.811, 5.018, 7.001], [6.117, 8.171, 1.176], [2.34, 7.564, 3.067], [1.077, 2.705, 10.192], [7.101, 0.165, 3.902], [4.727, 8.674, 3.156], [9.575, 0.926, 6.358], [7.515, 3.284, 3.176], [7.501, 5.257, 9.875], [3.778, 5.947, 5.028], [7.379, 5.324, 6.991], [1.631, 8.414, 9.385], [1.679, 4.942, 0.996], [6.994, 10.23, 6.862], [8.51, 9.737, 1.394], [1.611, 7.871, 5.963], [10.116, 4.721, 2.612], [4.703, 4.015, 6.634], [2.497, 2.316, 7.324], [8.787, 10.261, 9.475], [1.129, 2.232, 5.185], [9.799, 9.387, 4.982], [0.168, 10.028, 2.856], [4.895, 0.59, 2.214], [0.657, 10.214, 0.144], [4.136, 8.886, 8.5], [4.811, 5.9, 1.982], [10.128, 6.103, 7.382], [2.394, 0.025, 9.009], [9.01, 7.486, 9.904], [7.117, 2.575, 6.036], [1.205, 2.177, 2.243], [9.803, 1.5, 3.64], [5.608, 7.7, 5.33], [9.918, 4.242, 0.053], [3.959, 6.749, 10.219], [4.959, 1.697, 9.239], [4.459, 6.442, 7.75], [4.839, 1.053, 6.647], [10.649, 9.056, 7.679]], "Si": [[0.396, 4.936, 7.805], [2.096, 9.748, 10.256], [8.329, 0.069, 0.169], [0.731, 4.276, 10.638], [4.778, 7.472, 8.993]]}}, "run_times": ["melt and quench on the learned potential PET-MAD-S 1.6 (with VASP's single points, to correct its pressure), 6 runs (98 to 101 atoms): 6,036 to 9,902 s each on 4 vCPUs (AMD EPYC).", "r²SCAN+rVV10 relaxation in VASP, 6 runs (98 to 101 atoms): 266 to 395 s each on 16 vCPUs (AMD EPYC, Intel Xeon).", "r²SCAN response to a field in VASP, 4 runs (101 atoms): 746 to 2,400 s each on 16 vCPUs (AMD EPYC, Intel Xeon).", "r²SCAN+rVV10 force constants in VASP, 4 runs (101 atoms): 721 to 980 s each on 16 vCPUs (AMD EPYC).", "r²SCAN+rVV10 elastic constants in VASP, 6 runs (98 to 101 atoms): 674 to 1,117 s each on 16 vCPUs (AMD EPYC, Intel Xeon).", "HSE06 levels in VASP, 4 runs (101 atoms): 121 to 176 s each on 16 vCPUs (AMD EPYC, Intel Xeon).", "r²SCAN optical spectrum in VASP, 4 runs (101 atoms): 435 to 739 s each on 16 vCPUs (AMD EPYC, Intel Xeon)."]}